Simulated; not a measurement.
{"formula": "Y2CSe", "space_group": "R3m", "property": "spin–orbit splittings at the band edges", "method": {"name": "r²SCAN with spin–orbit coupling", "program": "dft", "known_error": "In our tests on 11 semiconductors with no atom heavier than tellurium, r²SCAN's split-off energies were typically 5% under the measured ones (in Carrier and Wei, arXiv:cond-mat/0403409), while its gaps are usually too narrow, and its spin splittings have had only one test against measurement (Sakano et al., arXiv:1205.3005)."}, "notes": ["The bands, and so the gap, were made self-consistent with spin–orbit coupling, with no atom moved.", "Coordinates of k are in the reciprocal axes of the conventional cell."], "values": {"r²SCAN_gap_without_the_coupling_eV": 0.65, "r²SCAN_gap_with_the_coupling_eV": 0.58, "valence_top_at": "zone-boundary point k = (0, 0, 1.5)", "conduction_bottom_at": "zone-boundary point k = (0, 0.5, 1)", "valence_spin_splitting_meV": 0, "valence_spin_splitting_coefficient_α_eV_Å": "under 0.05", "conduction_spin_splitting_meV": 0, "conduction_spin_splitting_coefficient_α_eV_Å": 0.08}, "structure": {"cell": {"a": 3.736, "c": 20.142}, "sites": [["Y", "3a", 0, 0, 0], ["Y", "3a", 0, 0, 0.2], ["C", "3a", 0, 0, 0.5989], ["Se", "3a", 0, 0, 0.7677]], "relaxed_in": "r²SCAN", "starting_structure": "a calculated one from the Alexandria database"}, "ground_state": {"method": "r²SCAN", "program": "dft", "energy_above_hull_meV_per_atom": 72, "magnetic_order": "none"}, "notes_on_the_results": {"notes": ["Without the coupling, neither edge is a threefold level that lies clear of the other bands, so no split-off energy is given.", "Spins at the valence edge: the band's two branches lie within 1 meV of each other. Near the zone-boundary point k = (0, 0, 1.5) they have no splitting that is linear in k, or one with a coefficient under 0.05 eV Å. The fit gives about 0.032, which is too small to be resolved here.", "Spins at the conduction edge: the band's two branches lie within 1 meV of each other. Near the zone-boundary point k = (0, 0.5, 1) they part by 2αk, with a linear coefficient α of 0.08 eV Å along [1 0 0] and next to nothing across it. The spins keep mostly to one axis, roughly along [1 3 −2]. Their component along it makes up 100% of their squared length, with each direction of k weighted by its splitting squared. The points that are equivalent to it, or nearly, have other axes, and over them all the share is 95%. Rashba's pattern makes up 44% of the spins' squared length, with the same weights.", "The remaining notes are on the crystal's structure and ground state.", "The crystal lies 72 meV per atom above another structure of this formula, one from Alexandria in space group R-3m.", "At its size, the gap in r²SCAN is typically 20 to 40% too narrow, by our tests, and can be under half the real one."]}, "run_times": {"this_property": ["r²SCAN+SOC single point with band energies (4 atoms, 196 k-points, with a search for the band edges over many further k-points): 10 s on 16 vCPUs (Intel Xeon)."]}}